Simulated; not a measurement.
{"formula": "BaEuGa4O8", "space_group": "Imm2", "property": "Bader charges", "method": {"name": "r²SCAN, with Bader's analysis of the density", "program": "our DFT code", "known_error": "In our tests on over 100 crystals, our DFT code's and VASP's mean charges of an element differed by 0.01 e in the median, and by about 0.3 e at most, in perchlorates, where our DFT code's match a calculation with all the electrons."}, "notes": ["A Bader charge is not an oxidation state: in a salt it's usually smaller, and in an alloy it also counts how the atoms share the space.", "Our own script averages the atoms' charges, and gives any maximum of the density on a bond between two like atoms of a non-metal or metalloid to those atoms.", "Electrons between the atoms, as in an electride, count as an atom's unless the density has a maximum there.", "The remaining notes are on the crystal's structure and ground state.", "r²SCAN can make the volume of a compound of divalent Eu 5% too small.", "r²SCAN can choose the wrong magnetic order in a metal."], "caution": "The crystal's structure or ground state is in some doubt; see the notes after the results.", "structure": {"cell": {"a": 8.397, "b": 9.28, "c": 5.234}, "sites": [["Ba", "2a", 0, 0, 0], ["Eu", "2b", 0, 0.5, 0.4317], ["Ga", "8e", 0.2075, 0.3325, 0.9596], ["O", "4c", 0.2013, 0, 0.5813], ["O", "4d", 0, 0.3225, 0.075], ["O", "8e", 0.2108, 0.3328, 0.6066]], "relaxed_in": "r²SCAN", "starting_structure": "a calculated one from the Open Quantum Materials Database"}, "values": {"mean_charges_e": {"Ba": 1.65, "Eu": 1.71, "Ga": 1.89, "O": -1.36}, "mean_basin_volumes_Å3": {"Ba": 25.5, "Eu": 17.8, "Ga": 9.0, "O": 15.6}}, "ground_state": {"method": "r²SCAN", "program": "our DFT code", "energy_above_hull_meV_per_atom": 12, "magnetic_order": "ferromagnetic", "kind_of_order_is_decided_in_this_method": false}, "notes_on_the_results": {"notes": ["The remaining notes are on the crystal's structure and ground state.", "Going by its formulas, the lowest mixture of competing phases holds more trivalent Eu than the crystal does. r²SCAN binds that ion too weakly, and so puts the crystal too low against that mixture.", "The magnetic order is undecided, since the lowest states are too close to rank with confidence.", "r²SCAN puts europium's filled 4f states too high, which often closes a gap, and then makes its magnetic order unreliable. In that functional the crystal's electrons nearly fill whole bands, so the real one may well be a semiconductor."]}, "run_times": {"this_property": ["Our DFT code, r²SCAN single point with Bader charges (14 atoms, 576 k-points, spin-polarised): 2.0 min on 16 vCPUs (Intel Xeon)."]}}